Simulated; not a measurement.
{"formula": "Cu3AsSe3S", "space_group": "Cm", "property": "surface energy and work function", "of": {"face": "(2 0 -1)", "terminations": ["Cu2SeS, with AsSe2 at 1.92 Å beneath it as cut", "Cu, with AsSe2 at 0.10 Å beneath it as cut"]}, "method": {"name": "r²SCAN on a slab", "program": "dft", "known_error": "In our r²SCAN tests, work functions were 0.2 eV too low on average and up to 0.7 (37 faces of 16 crystals), and five elements' mean surface energies within 21% of measurement; compounds' are untested."}, "notes": ["The surface stress is rough: in our test on one face of a metal, it went from 0.8 to 1.9 N/m with the mesh and the thickness.", "The cut breaks 4.7 Cu–Se (2.39 Å), 2.4 As–Se (2.45 Å) and 2.4 Cu–S (2.27 Å) bonds per nm², for the two new faces together.", "The slab's two sides differ, so its energy and stress are their means, and any pair of numbers is in the order of the terminations.", "The slab is bare and stoichiometric. A learned potential (PET-OMat) chose its cut and starting positions, from which r²SCAN relaxed it, with its middle held. A reconstruction may have been missed, and no other thickness was tried.", "The remaining notes are on the crystal's structure and ground state.", "r²SCAN puts Cu's and Ag's filled d levels too high, so such a compound's gap is typically 0.6 to 1.1 eV too narrow, and can close."], "caution": "Some of these results are doubtful; see the notes after them.", "values": {"mean_surface_energy_J_per_m2": 0.31, "work_function_eV": [5.56, 5.52], "mean_tensile_surface_stress_averaged_over_directions_N_per_m": 0.7, "outer_atoms_move_out_from_slab_middle_A": [{"S": -0.17, "Cu": -0.56, "Se": 0.24}, {"Cu": -0.62}]}, "structure": {"cell": {"a": 7.739, "b": 7.787, "c": 6.666, "beta": 125.11}, "sites": [["Cu", "2a", 0, 0, 0], ["Cu", "4b", 0.0224, 0.2632, 0.5252], ["As", "2a", 0.5228, 0, 0.0103], ["Se", "2a", 0.1359, 0, 0.7512], ["Se", "4b", 0.1451, 0.2454, 0.2693], ["S", "2a", 0.6414, 0, 0.7601]], "relaxed_in": "r²SCAN", "starting_structure": "a calculated one from the Open Quantum Materials Database", "slab": {"atoms": 24, "thickness_A": 11.6, "surface_cell": {"a": 6.7, "b": 6.7, "gamma": 108.9}}}, "ground_state": {"method": "r²SCAN", "program": "dft", "energy_above_hull_meV_per_atom": 13, "magnetic_order": "none"}, "notes_on_the_results": {"notes": ["The atoms of so soft a crystal can stay where the learned potential left them, with forces under the limit, so the outer atoms' moves are unsure.", "Another cut of this face gives 0.31 J/m², as the mean of its two sides."]}, "run_times": {"this_property": ["The learned potential PET-OMat, first guess at the structure, which DFT may not use (8 atoms): 7 s on 4 vCPUs (Intel Xeon).", "The learned potential PET-OMat, screening and relaxations of candidate slabs, 4 runs (at most 112 atoms): from 48 s (1 face) to 3.0 min (14 faces) on 16 vCPUs, summing to 5.9 min.", "r²SCAN relaxation in a fixed cell, 7 runs (cell with vacuum): from 69 s (24 atoms, 36 k-points, 6 steps) to 4.5 min (24 atoms, 49 k-points, 7 steps) on 16 vCPUs (AMD EPYC), summing to 16 min.", "r²SCAN single point, 12 runs: from 34 s (8 atoms, 1,200 k-points) to 3.4 min (48 atoms, 54 k-points, cell with vacuum) on 16 vCPUs (AMD EPYC), summing to 20 min.", "Together these used 11 vCPU-hours.", "These runs were for 7 cuts of its faces together."]}}